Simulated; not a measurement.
{"formula": "C8H10K2O10", "space_group": "P2_1/c", "property": "orbital make-up of the electronic states", "method": {"name": "r²SCAN+rVV10, with Löwdin's projections of the states", "program": "our DFT code", "known_error": "In our tests on 61 crystals, our DFT code and VASP agreed within 0.05 eV on a centre and 1 point on a share nine times in ten, but another choice of orbitals often changes a share by 10 to 60% of itself, and typically moves a centre by 0.1 eV, or by 0.3 for an early metal's d and 0.7 for a metal's p."}, "notes": ["Our DFT code projects the states on free atoms' orbitals, made orthogonal by Löwdin's method, and our own script averages over energy, so counts and shares are approximate.", "A shell's centre is the mean energy of the middle 80% of its filled states, over all its element's atoms, and its marks are the means around their 10% and 90% points. Its count includes its share of the bonds, so a formally empty shell has one too.", "What a shell has below the lowest energy that is counted, as in the 2s bands of N, O and F, is left out, so its count can be short.", "Energies are from the valence-band top, and states are counted down to −12 eV, or −17 for K 3p. A shell may have gaps between its marks, so its centre is a mean and needn't be a level. Weight in a distant band can pull a mark far out, and the centre too.", "The shares of the highest filled and the lowest empty state are means over any states that are degenerate with them. Those within 0.3 eV can differ, since a flatter band nearby can outweigh that state.", "The rest of the states lies in shells that aren't named, such as most elements' outer s, or in no orbital, as between the atoms. Most metals' empty p shells aren't projected on, so their neighbours' counts and shares take in part of that weight.", "The remaining notes are on the crystal's structure and ground state.", "The gap in r²SCAN+rVV10 is typically 20 to 30% too narrow, by our tests."], "structure": {"cell": {"a": 6.106, "b": 15.3, "c": 7.574, "beta": 125.58}, "sites": [["K", "4e", 0.0025, 0.2078, 0.456], ["H", "4e", 0.1336, 0.0669, 0.2616], ["H", "4e", 0.3096, 0.0575, 0.0555], ["H", "4e", 0.3517, 0.0209, 0.6324], ["H", "4e", 0.4865, 0.1616, 0.384], ["H", "4e", 0.4748, 0.2609, 0.4214], ["C", "4e", 0.084, 0.0049, 0.176], ["C", "4e", 0.1524, 0.5727, 0.8235], ["C", "4e", 0.2008, 0.5023, 0.5381], ["C", "4e", 0.3788, 0.5802, 0.5881], ["O", "4e", 0.079, 0.6462, 0.7396], ["O", "4e", 0.291, 0.5612, 0.0296], ["O", "4e", 0.3161, 0.6405, 0.4604], ["O", "4e", 0.3631, 0.2107, 0.3375], ["O", "4e", 0.3894, 0.0799, 0.7199]], "relaxed_in": "r²SCAN+rVV10", "starting_structure": "a measured one from the Crystallography Open Database"}, "values": {"filled_shells": {"K 3p": {"electrons_per_atom": 6.0, "centre_eV": -10.72, "lower_mark_eV": -10.8, "upper_mark_eV": -10.5}, "H 1s": {"electrons_per_atom": 0.5, "centre_eV": -5.85, "lower_mark_eV": -9.3, "upper_mark_eV": -1.9}, "C 2p": {"electrons_per_atom": 2.3, "centre_eV": -4.8, "lower_mark_eV": -8.7, "upper_mark_eV": -1.3}, "O 2p": {"electrons_per_atom": 4.8, "centre_eV": -3.03, "lower_mark_eV": -7.4, "upper_mark_eV": -0.4}}, "shares_within_0.3_eV_of_the_valence_band_top_percent": {"O 2p": 85, "C 2p": 11, "H 1s": 2, "the rest": 3}, "shares_within_0.3_eV_of_the_conduction_band_bottom_percent": {"C 2p": 56, "O 2p": 32, "H 1s": 3, "the rest": 9}, "shares_of_the_highest_filled_state_percent": {"O 2p": 88, "C 2p": 8, "H 1s": 2, "the rest": 2}, "shares_of_the_lowest_empty_state_percent": {"C 2p": 56, "O 2p": 31, "H 1s": 3, "the rest": 10}}, "ground_state": {"method": "r²SCAN+rVV10", "program": "our DFT code", "energy_above_hull_meV_per_atom": 117, "magnetic_order": "none"}, "notes_on_the_results": {"notes": ["The highest energy at which K 3p holds most of the states is −10.58 eV, and the next band begins 0.20 eV above that."]}, "run_times": {"this_property": ["Our DFT code, r²SCAN+rVV10 single point with density of states (60 atoms, 60 k-points, 360-point k-mesh for the density of states): 2.1 min on 16 vCPUs (AMD EPYC)."]}}